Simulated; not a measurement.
{"formula": "TlCu5V3O13", "space_group": "P-1", "property": "band gap", "method": {"name": "HSE06, without phonons or spin–orbit coupling, but for the values that name the coupling", "program": "dft", "known_error": "In our tests on nine magnetic oxides of copper, HSE06's gap was always wider than the measured one, by 1.4 eV on average."}, "notes": ["Whether the gap is direct is judged in the zone of the magnetic cell, which is twice as large as the crystal's primitive cell and folds its bands.", "Excitations within a partly filled d shell can absorb light far below this gap.", "That is with the moments along c, and is only an estimate, since a magnet's band edges may be other states in the two methods.", "The remaining notes are on the crystal's structure and ground state.", "r²SCAN binds monovalent Cu in oxides too weakly against divalent Cu and the metal, by about 0.1 eV for each Cu atom in our test against measurement. So it makes Cu₂O unstable against CuO and Cu, though the real one is stable.", "r²SCAN can choose the wrong magnetic order, or give one to a crystal that really has none."], "structure": {"cell": {"a": 6.094, "b": 8.222, "c": 10.733, "alpha": 97.59, "beta": 92.92, "gamma": 90.44}, "sites": [["Tl", "2i", 0.2477, 0.0216, 0.4054], ["Cu", "2i", 0.0054, 0.6018, 0.773], ["Cu", "2i", 0.2248, 0.1096, 0.1057], ["Cu", "2i", 0.257, 0.3085, 0.6486], ["Cu", "2i", 0.275, 0.3551, 0.9411], ["Cu", "2i", 0.4916, 0.3938, 0.2304], ["V", "2i", 0.2409, 0.6196, 0.4934], ["V", "2i", 0.255, 0.6833, 0.1184], ["V", "2i", 0.2603, 0.9726, 0.7914], ["O", "2i", 0.0054, 0.7234, 0.4652], ["O", "2i", 0.0192, 0.6245, 0.185], ["O", "2i", 0.0296, 0.8447, 0.7826], ["O", "2i", 0.2328, 0.3436, 0.1183], ["O", "2i", 0.2322, 0.8832, 0.112], ["O", "2i", 0.2478, 0.5498, 0.6572], ["O", "2i", 0.2552, 0.46, 0.381], ["O", "2i", 0.253, 0.0792, 0.6673], ["O", "2i", 0.2711, 0.5903, 0.9662], ["O", "2i", 0.2785, 0.1162, 0.9258], ["O", "2i", 0.4542, 0.7431, 0.4794], ["O", "2i", 0.481, 0.8451, 0.7813], ["O", "2i", 0.4921, 0.3657, 0.7996]], "relaxed_in": "r²SCAN", "starting_structure": "a measured one from the Crystallography Open Database"}, "values": {"band_gap_eV": 3.0, "gap_type": "direct", "least_direct_gap_eV": 3.0, "band_gap_with_spin_orbit_eV": 3.0, "sizes_of_the_largest_moments_within_atomic_spheres_μB": {"Cu": 0.76, "O": 0.16}}, "ground_state": {"method": "r²SCAN", "program": "dft", "energy_above_hull_meV_per_atom": 12, "band_gap_eV": 0.98, "band_gap_with_spin_orbit_eV": 0.98, "magnetic_order": "antiferromagnetic"}, "notes_on_the_results": {"notes": ["Spin–orbit coupling doesn't change the gap in r²SCAN on this structure, and so is taken not to change HSE06's."]}, "run_times": {"this_property": ["HSE06 single point with band energies (88 atoms, 6 k-points, bands at 1 k-point, spin-polarised): 2.8 min on 32 vCPUs (AMD EPYC)."]}}